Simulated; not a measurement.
{"formula": "BaDyFe4O7", "space_group": "P1", "property": "electronic permittivity and Born charges", "method": {"name": "HSE06 perturbation theory, with the ions held, on the structure from r²SCAN+U (U = 2.5 eV on Fe), in its magnetic order", "program": "our DFT code", "known_error": "In our tests of HSE06 on 15 magnetic insulators, beside four in which it gave no value or didn't finish, the electronic permittivity was typically 6% from the measured one, and no crystal's mean error was much over 10%, except in two compounds of Eu, whose values were 20 and 51% too high, but no tested crystal had 4f in the core."}, "notes": ["The indices and the reflectance, at normal incidence, hold well below the gap and above the vibrations, and the polarisability is by Clausius and Mossotti's relation. A single permittivity is a mean over directions, and the single index and the reflectance follow from the mean electronic permittivity. The principal indices are listed lowest first, and the birefringence is their spread.", "Tensors have x along a and y in the plane of a and b, and a Born tensor is that of the atom at its site's listed position, with a row for each direction of the field. An element's sites are numbered in the structure's order.", "The structure's stability wasn't tested in HSE06.", "The remaining notes are on the crystal's structure and ground state.", "Dy is calculated as trivalent, with its 4f electrons held in the core, so their moment and levels are left out. Its PAW file is pslibrary's, regenerated with an added f projector that was set by agreement with VASP.", "In our tests on oxides, the gap in r²SCAN with a U missed measured ones by 0.5 eV on average, and was about as often too wide as too narrow.", "r²SCAN+U can choose the wrong magnetic order, or give one to a crystal that really has none.", "With a U, an order of the d orbitals can distort a crystal far more than it really does."], "caution": "Some of these results are doubtful; see the notes after them.", "values": {"electronic_permittivity": 4.39, "refractive_index": 2.09, "principal_refractive_indices": [2.044, 2.065, 2.173], "birefringence": 0.129, "reflectance_below_the_gap": 0.125, "electronic_polarisability_Å3_per_formula_unit": 22.8, "electronic_permittivity_tensor": [[4.72, 0.03, 0.03], [0.03, 4.24, 0.04], [0.03, 0.04, 4.21]], "born_charges_e": [{"site": "Ba", "mean": 2.73, "tensor": [[2.78, -0.1, 0.08], [0.17, 2.53, -0.02], [0.06, 0.05, 2.89]]}, {"site": "Dy", "mean": 4.35, "tensor": [[4.39, 0.15, -0.18], [-0.09, 4.42, -0.07], [-0.13, -0.09, 4.24]]}, {"site": "Fe1", "mean": 3.1, "tensor": [[3.81, 0.2, 0.56], [-0.1, 2.62, 0.02], [0.08, 0.04, 2.88]]}, {"site": "Fe2", "mean": 2.23, "tensor": [[2.03, 0.07, -0.18], [0.13, 2.54, 0.02], [-0.06, 0.15, 2.13]]}, {"site": "Fe3", "mean": 1.84, "tensor": [[1.14, -0.18, -0.14], [0.37, 2.28, 0.11], [-0.04, 0.15, 2.09]]}, {"site": "Fe4", "mean": 2.12, "tensor": [[1.77, -0.18, -0.02], [-0.24, 2.28, 0.13], [-0.02, 0.1, 2.31]]}, {"site": "O1", "mean": -2.38, "tensor": [[-2.38, 0.39, -0.17], [0.2, -2.73, -0.39], [-0.14, -0.35, -2.03]]}, {"site": "O2", "mean": -2.14, "tensor": [[-1.92, 0.1, 0.02], [0.03, -1.57, -0.05], [0.21, -0.01, -2.92]]}, {"site": "O3", "mean": -2.43, "tensor": [[-2.61, -0.57, -0.16], [-0.5, -2.48, 0.31], [0, 0.49, -2.2]]}, {"site": "O4", "mean": -2.35, "tensor": [[-2.39, -0.31, 0.23], [-0.56, -2.61, -0.11], [0.03, -0.27, -2.05]]}, {"site": "O5", "mean": -2.44, "tensor": [[-2.71, -0.26, -0.26], [0.07, -2.28, -0.08], [-0.25, -0.02, -2.33]]}, {"site": "O6", "mean": -2.39, "tensor": [[-1.81, -0.17, 0.17], [0.14, -2.48, -0.05], [-0.03, -0.13, -2.87]]}, {"site": "O7", "mean": -2.25, "tensor": [[-2.11, 0.86, 0.04], [0.37, -2.51, 0.18], [0.29, -0.11, -2.13]]}]}, "structure": {"cell": {"a": 6.166, "b": 6.319, "c": 6.326, "alpha": 118.41, "beta": 118.28, "gamma": 91.64}, "sites": [["Ba", "1a", 0, 0, 0], ["Dy", "1a", 0.2619, 0.759, 0.4994], ["Fe", "1a", 0.1282, 0.3603, 0.7472], ["Fe", "1a", 0.6144, 0.8694, 0.2494], ["Fe", "1a", 0.6202, 0.3909, 0.7], ["Fe", "1a", 0.6507, 0.3621, 0.2404], ["O", "1a", 0.0023, 0.0027, 0.5671], ["O", "1a", 0.0175, 0.5271, 0.0004], ["O", "1a", 0.0407, 0.4389, 0.4701], ["O", "1a", 0.4431, 0.0303, 0.4478], ["O", "1a", 0.5023, 0.4904, 0.981], ["O", "1a", 0.5359, 0.9899, 0.9817], ["O", "1a", 0.5822, 0.5855, 0.53]], "relaxed_in": "r²SCAN+U (U = 2.5 eV on Fe)", "starting_structure": "a calculated one from the Materials Project"}, "ground_state": {"method": "r²SCAN+U", "program": "our DFT code", "energy_above_hull_meV_per_atom": 50, "magnetic_order_without_4f_moments": "ferrimagnetic", "kind_of_order_is_decided_in_this_method": false}, "notes_on_the_results": {"notes": ["Where the gap without exact exchange is narrow or closed, as it is here, HSE06's electronic permittivity can be far off.", "The remaining notes are on the crystal's structure and ground state.", "The crystal's relaxation began in space group I-4 with 13 atoms in the primitive cell, and didn't keep that symmetry.", "Another structure of this formula, one from the Materials Project in space group P2_1, lies 5 meV per atom below the crystal.", "The lowest calculated mixture of competing phases rests on the fitted energy of Fe, with which that metal's compounds are usually off by 0.1 eV for each of its atoms, and seldom by over 0.3. Alloys and other metal-rich compounds of Fe are left out in r²SCAN+U, and one of them might lower the mixture.", "The magnetic order is undecided, since the lowest states are too close to rank with confidence."]}, "run_times": {"this_property": ["Our DFT code, HSE06 single point (13 atoms, 3×3×3 k-mesh, spin-polarised): 4.0 min on 16 vCPUs (Intel Xeon).", "Our DFT code, HSE06 DFPT permittivity and Born charges with their ground state (13 atoms, 3×3×3 k-mesh, spin-polarised): 75 min on 16 vCPUs (Intel Xeon).", "Together these used 21 vCPU-hours."]}}